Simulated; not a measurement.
{"formula": "C20H22N4O6S2", "space_group": "P-1", "property": "relaxed structure and formation energy", "method": {"name": "r²SCAN+rVV10", "program": "dft", "known_error": "On molecular and organic crystals with hydrogen in our tests, none with a Hubbard U, it put 14 formation energies 0.1 eV per atom below their measured enthalpies, and made volumes 5% too small, on average. Its competing phases and elements may have used any of our builds. Put on one zero, their energies agreed within 0.13 meV per atom in nine of ten, but about one magnetic run in fifty ended in another state."}, "notes": ["The hull is built from a list of measured and predicted phases of these elements, in the same method. Most of those were relaxed by a learned potential and then loosely by DFT, which in a few left the potential's cell as it was.", "The formation energy leaves out zero-point energy, which matters with so much hydrogen.", "The cohesive energy is relative to free atoms, and not to free molecules.", "An organic compound can lie far above the hull and still keep, since its bonds change only over high barriers.", "The groups are judged by their atoms' distances, and leave out bonds to metals.", "A label such as C1 counts that element's sites, in the structure's order.", "The formation energy is relative to graphite, H₂ molecules, O₂ molecules, N₂ molecules and orthorhombic S₈.", "Our list of phases has no other structure of this formula, so none was compared."], "caution": "Some of these results are doubtful; see the notes after them.", "structure": {"cell": {"a": 6.239, "b": 7.94, "c": 11.321, "alpha": 72.42, "beta": 82.5, "gamma": 84.44}, "sites": [["C", "2i", 0.0502, 0.2122, 0.1288], ["C", "2i", 0.057, 0.3167, 0.9045], ["C", "2i", 0.1286, 0.7721, 0.0873], ["C", "2i", 0.1337, 0.8767, 0.8635], ["C", "2i", 0.1469, 0.31, 0.0126], ["C", "2i", 0.1833, 0.2272, 0.4613], ["C", "2i", 0.2227, 0.7633, 0.2036], ["C", "2i", 0.224, 0.8689, 0.9711], ["C", "2i", 0.336, 0.4094, 0.0059], ["C", "2i", 0.3981, 0.6938, 0.6003], ["H", "2i", 0.0474, 0.2001, 0.5339], ["H", "2i", 0.122, 0.207, 0.2119], ["H", "2i", 0.1295, 0.3917, 0.814], ["H", "2i", 0.1432, 0.3435, 0.3849], ["H", "2i", 0.2084, 0.9534, 0.7739], ["H", "2i", 0.2383, 0.1125, 0.4286], ["H", "2i", 0.2512, 0.6635, 0.5705], ["H", "2i", 0.3672, 0.9391, 0.9646], ["H", "2i", 0.3784, 0.8176, 0.6248], ["H", "2i", 0.4493, 0.5842, 0.6778], ["H", "2i", 0.4447, 0.8609, 0.2639], ["O", "2i", 0.1498, 0.676, 0.3074], ["O", "2i", 0.3921, 0.86, 0.1824], ["O", "2i", 0.467, 0.1093, 0.6249], ["N", "2i", 0.4059, 0.41, 0.1134], ["N", "2i", 0.428, 0.4983, 0.893], ["S", "2i", 0.3996, 0.2817, 0.5294]], "relaxed_in": "r²SCAN+rVV10", "before_relaxation": {"source": "a measured one from the Crystallography Open Database", "space_group": "P-1", "cell": {"a": 6.305, "b": 8.071, "c": 11.4, "alpha": 73.4, "beta": 82.2, "gamma": 85.85}, "sites": [["C", "2i", 0.0469, 0.215, 0.1247], ["C", "2i", 0.0576, 0.3173, 0.904], ["C", "2i", 0.1274, 0.772, 0.0891], ["C", "2i", 0.1368, 0.8743, 0.8681], ["C", "2i", 0.1441, 0.3108, 0.0115], ["C", "2i", 0.1911, 0.2298, 0.4591], ["C", "2i", 0.2178, 0.7639, 0.2049], ["C", "2i", 0.2227, 0.8678, 0.9746], ["C", "2i", 0.3353, 0.4105, 0.0053], ["C", "2i", 0.3924, 0.6995, 0.5982], ["H", "2i", 0.0665, 0.2053, 0.519], ["H", "2i", 0.1051, 0.2105, 0.1963], ["H", "2i", 0.1229, 0.3809, 0.8279], ["H", "2i", 0.159, 0.3257, 0.3909], ["H", "2i", 0.2017, 0.9382, 0.792], ["H", "2i", 0.2326, 0.13, 0.4304], ["H", "2i", 0.2603, 0.6727, 0.5757], ["H", "2i", 0.3453, 0.9281, 0.9698], ["H", "2i", 0.3745, 0.8069, 0.6194], ["H", "2i", 0.4321, 0.6089, 0.6677], ["H", "2i", 0.437, 0.855, 0.26], ["O", "2i", 0.1459, 0.6763, 0.3061], ["O", "2i", 0.3861, 0.8621, 0.185], ["O", "2i", 0.4602, 0.116, 0.6231], ["N", "2i", 0.4024, 0.4107, 0.1121], ["N", "2i", 0.4292, 0.497, 0.8934], ["S", "2i", 0.4041, 0.2823, 0.5278]]}}, "values": {"formation_energy_eV_per_atom": -0.207, "energy_above_hull_meV_per_atom": 259, "cohesive_energy_eV_per_atom": 4.8, "band_gap_eV": 1.77, "gap_is_direct": false, "least_direct_gap_eV": 1.78, "density_g_per_cm3": 1.5, "volume_Å3_per_atom": 9.8, "magnetic_order": "none", "covalent_groups_of_non_metals_per_formula_unit": {"C16H10N4O4": 1, "C2H6OS": 2}, "dimensions_of_bonding": 0, "is_polar": false, "nearest_neighbours_Å": {"H–O": 1.02, "C–H": 1.08, "C–O": 1.22, "N–N": 1.31, "C–N": 1.34, "C–C": 1.38, "O–S": 1.53}, "neighbours": {"C1, C2, C4 and C8": "1 H at 1.08 Å and 2 C at 1.38 to 1.40 Å (C–C–C 120°)", "C3 and C5": "3 C at 1.39 to 1.49 Å", "C6 and C10": "3 H at 1.09 Å and 1 S at 1.78 to 1.79 Å", "C7": "2 O at 1.22 and 1.32 Å (124° apart) and 1 C at 1.49 Å", "C9": "2 N at 1.34 and 1.35 Å and 1 C at 1.46 Å", "H1, H2, H3, H4, H5, H6, H7, H8, H9 and H10": "1 C at 1.08 to 1.09 Å", "H11": "1 O at 1.02 Å, facing 1 O at 1.53 Å (O–H···O 171°)", "O1": "1 C at 1.22 Å", "O2": "1 H at 1.02 Å and 1 C at 1.32 Å", "O3": "1 S at 1.53 Å", "N1 and N2": "1 N at 1.31 Å and 1 C at 1.34 to 1.35 Å (N–N–C 118 to 119°)", "S": "1 O at 1.53 Å and 2 C at 1.78 and 1.79 Å"}, "lowest_mixture_of_other_formulas": [{"formula": "C", "share_of_atoms": 0.352}, {"formula": "(NH4)2CO3·H2O", "space_group": "Pnma", "share_of_atoms": 0.315, "formation_energy_eV_per_atom": -0.855, "structure_is_from": "OQMD"}, {"formula": "(NH4)2S", "space_group": "Fm-3m", "share_of_atoms": 0.153, "formation_energy_eV_per_atom": -0.377, "structure_is_from": "OQMD"}, {"formula": "H2O", "space_group": "R-3", "share_of_atoms": 0.111, "formation_energy_eV_per_atom": -1.067, "structure_is_from": "the Materials Project"}, {"formula": "(NH4)2S5", "space_group": "P2_1/c", "share_of_atoms": 0.069, "formation_energy_eV_per_atom": -0.3, "structure_is_from": "the Materials Project"}], "energy_above_that_mixture_meV_per_atom": 259}, "measured": ["Measured at 100 K: a = 6.305 Å, b = 8.071 Å, c = 11.400 Å, α = 73.40°, β = 82.20° and γ = 85.85° (Inorganic Chemistry, 2013; COD 4333622). The relaxed volume is 3.9% smaller. In the measured cell, the relaxed fractional coordinates put every atom but H within 0.07 Å of its measured place, and every H within 0.23 Å. A measured place of H is often rough, above all where it was found with X-rays, which hardly see H and put it too near the atom that it is bonded to."], "notes_on_the_results": {"notes": ["DFT reaches this structure both by itself and after a learned potential has taken the relaxation's first steps. No distortion of lower symmetry was looked for, except any that an order of spins or orbitals brings, so the crystal may be unstable against one.", "The strongest bonds, judged by their lengths, form separate C₁₆H₁₀O₄N₄ and C₂H₆OS groups, and the shortest contact between those is H–O at 1.53 Å. Between atoms other than H it is O–O at 2.54 Å.", "No moments survive from a start with parallel spins.", "The band gap is indirect, from the zone-boundary point k = (0.5, 0, 0.5) to Γ. The least direct gap lies at Γ. Here k is in the reciprocal axes of the conventional cell.", "In our tests on crystals of molecules, so narrow a gap in r²SCAN+rVV10 was typically 25 to 40% narrower than HSE06's, which may itself be too narrow."]}, "run_times": {"relaxation_and_ground_state": ["The learned potential PET-MAD, first guess at the structure, which DFT may not use (54 atoms): 34 s on 4 vCPUs (AMD EPYC).", "r²SCAN+rVV10 single point, 2 runs (54 atoms, 24 k-points, spin-polarised): 13 to 17 s each on 16 vCPUs (AMD EPYC).", "r²SCAN+rVV10 relaxation, 4 runs (54 atoms): from 11 s (24 k-points, 2 steps) to 34 s (24 k-points, 14 steps) on 16 vCPUs (AMD EPYC), summing to 1.7 min.", "r²SCAN+rVV10 single point with band energies, 2 runs (54 atoms, 24 k-points): 12 s (bands at 37 k-points) and 32 s (bands at 110 k-points) on 16 vCPUs (AMD EPYC).", "Together these used 49 vCPU-minutes."]}}